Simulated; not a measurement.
{"formula": "KTiO(AsO4)", "space_group": "Pna2_1", "property": "relaxed structure and ground state", "method": {"name": "r²SCANh", "program": "dft", "in_general": "The crystal is relaxed with density functional theory in a plane-wave PAW code, using r²SCANh, a hybrid of r²SCAN with a tenth of exact exchange, with spin. DFT starts from a learned potential's guess (PET-MAD or PET-OMat) where that lies near the starting structure, and from the starting structure too where the guess goes far. A few collinear magnetic orders are tried wherever a moment survives, and the relaxation keeps the starting symmetry unless such an order lowers it. All this is at 0 K, for perfectly ordered crystals, without zero-point energy, spin–orbit coupling, a Hubbard U or long-range dispersion forces. Here r²SCAN relaxes each crystal first and searches its magnetic orders. r²SCANh then relaxes it again on a coarser k-mesh, and its energy is corrected to the usual mesh by the change that r²SCAN shows between the two. That leaves an error of about 2 meV per atom in an insulator, and up to 20 in a metal. Where both functionals give a crystal no moments and a gap of over 0.15 eV, and r²SCAN shows that the coarser mesh displaces its structure, that is corrected in the same way."}, "structure": {"cell": {"a": 13.107, "b": 6.568, "c": 10.753}, "sites": [["K", "4a", 0.1088, 0.2003, 0], ["K", "4a", 0.1253, 0.7787, 0.2555], ["Ti", "4a", 0.1273, 0.5063, 0.56], ["Ti", "4a", 0.2459, 0.7673, 0.8116], ["As", "4a", 0.0019, 0.3319, 0.3039], ["As", "4a", 0.1811, 0.0085, 0.5526], ["O", "4a", 0.0067, 0.536, 0.6701], ["O", "4a", 0.0127, 0.4995, 0.4188], ["O", "4a", 0.099, 0.8241, 0.8256], ["O", "4a", 0.106, 0.1836, 0.2858], ["O", "4a", 0.1064, 0.2087, 0.5822], ["O", "4a", 0.1079, 0.8076, 0.5177], ["O", "4a", 0.2177, 0.5612, 0.6753], ["O", "4a", 0.2196, 0.456, 0.4254], ["O", "4a", 0.2392, 0.5411, 0.9306], ["O", "4a", 0.2411, 0.4669, 0.1743]], "relaxed_in": "r²SCANh", "starting_structure": "a measured one from the Crystallography Open Database", "before_relaxation": {"space_group": "Pna2_1", "cell": {"a": 13.13, "b": 6.581, "c": 10.781}, "sites": [["K", "4a", 0.1075, 0.1977, 0], ["K", "4a", 0.1227, 0.7802, 0.2568], ["Ti", "4a", 0.1256, 0.5058, 0.5689], ["Ti", "4a", 0.2472, 0.7678, 0.819], ["As", "4a", 0.0019, 0.3304, 0.3113], ["As", "4a", 0.1814, 0.0065, 0.5592], ["O", "4a", 0.0066, 0.5341, 0.6784], ["O", "4a", 0.0129, 0.4948, 0.4274], ["O", "4a", 0.0988, 0.8262, 0.8311], ["O", "4a", 0.1061, 0.1822, 0.2926], ["O", "4a", 0.1057, 0.2065, 0.5872], ["O", "4a", 0.1081, 0.8057, 0.5229], ["O", "4a", 0.2177, 0.5555, 0.6813], ["O", "4a", 0.2206, 0.4569, 0.4313], ["O", "4a", 0.238, 0.5414, 0.9376], ["O", "4a", 0.2404, 0.4648, 0.18]]}}, "values": {"volume_Å3_per_atom": 14.46, "density_g_per_cm3": 3.47, "band_gap_eV": 4.6, "least_direct_gap_eV": 4.6, "magnetic_order": "none"}, "measured": ["Measured at an unlisted temperature: a = 13.130 Å, b = 6.581 Å and c = 10.781 Å (Mayo et al., Acta Crystallographica B, 1994; COD 2101228). The relaxed volume is 0.6% smaller. In the measured cell, the relaxed fractional coordinates put every atom within 0.07 Å of its measured place."], "notes_on_the_results": {"notes": ["Relaxed KTiO(AsO₄): space group Pna2_1, 64 atoms in the primitive cell, 14.46 Å³ per atom, 3.47 g/cm³", "Neighbours: K1 has 9 O at 2.68 to 3.10 Å. K2 has 9 O (8 at 2.69 to 3.11 and 1 at 3.56 Å) [3 more O at 3.93 to 4.01 Å]. Ti1 and Ti2 have 6 O at 1.75 to 2.14 Å [TiO₆ octahedron, uneven bonds, angles 77 to 102°]. As1 and As2 have 4 O at 1.66 to 1.69 Å [AsO₄ tetrahedron, angles 104 to 114°]. O1, O2, O6 and O9 have 1 As at 1.66 to 1.69 Å, 1 Ti at 1.96 to 2.14 Å (As–O–Ti 125 to 130°) and 2 K at 2.68 to 3.11 Å. O3 has 1 As at 1.69 Å, 1 Ti at 1.97 Å (As–O–Ti 130°) and 1 K at 3.10 Å. O4 and O10 have 1 As at 1.68 to 1.69 Å, 1 Ti at 1.98 to 2.04 Å (As–O–Ti 127 to 129°) and 2 K (1 at 2.69 and 1 at 3.08 to 3.10 Å). O5 has 1 As at 1.67 Å, 1 Ti at 1.99 Å (As–O–Ti 132°) and 1 K at 3.56 Å. O7 has 2 Ti at 1.75 and 2.03 Å (140° apart) and 2 K at 2.90 and 3.09 Å. O8 has 2 Ti at 1.80 and 1.92 Å (142° apart) and 2 K at 2.88 and 3.06 Å. The shortest K–As distance is 3.39 Å, Ti–Ti 3.52 Å, K–Ti 3.68 Å and K–K 3.91 Å.", "Formation energy: −2.369 eV per atom, from bcc K (space group Im-3m), hcp Ti (space group P6_3/mmc), grey As (space group R-3m) and O₂ molecules.", "Magnetism: no moments.", "r²SCAN had relaxed the crystal to 14.58 Å³ per atom.", "Band gap (r²SCANh): 4.60 eV, direct, at Γ. On this structure r²SCAN's gap is 3.69 eV, and direct."]}, "run_times": {"this_calculation": ["The learned potential PET-MAD, first guess at the structure, which DFT may not use (64 atoms): 21 s on 4 vCPUs (AMD EPYC).", "r²SCAN single point, 3 runs (64 atoms): from 25 s (12 k-points, spin-polarised) to 97 s (54 k-points) on 16 vCPUs, summing to 3.2 min.", "r²SCAN single point (64 atoms, 4 k-points): 28 s on 4 vCPUs (AMD EPYC).", "r²SCAN relaxation (64 atoms, 12 k-points, 7 steps): 35 s on 16 vCPUs (AMD EPYC).", "r²SCANh relaxation (64 atoms, 4 k-points, 7 steps): 99 s on 32 vCPUs (AMD EPYC).", "r²SCAN single point with band energies, 2 runs (64 atoms, 12 k-points): 26 s (bands at 15 k-points) and 61 s (bands at 39 k-points) on 16 vCPUs (AMD EPYC).", "r²SCANh single point with band energies (64 atoms, 8 k-points, bands at 1 k-point): 1.9 min on 32 vCPUs (Intel Xeon).", "Together these used 3.3 vCPU-hours."]}}